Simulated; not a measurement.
{"formula": "Al2Se3", "space_group": "Cc", "property": "band gap", "method": {"name": "HSE06, without phonons or spin–orbit coupling, but for the values that name the coupling", "program": "dft", "known_error": "In our tests on 150 semiconductors to which it gave 1 to 4 eV, HSE06 missed the measured gap by 0.3 eV on average, and was up to about 1 eV too narrow in ionic ones."}, "notes": ["Coordinates of k are in the reciprocal axes of the conventional cell.", "The remaining notes are on the crystal's structure and ground state.", "A crystal with this formula and space group has been made, but this one began from another, predicted structure, and needn't have the same arrangement of atoms."], "caution": "The crystal's structure or ground state is in some doubt; see the notes after the results.", "structure": {"cell": {"a": 6.68, "b": 11.725, "c": 6.656, "beta": 108.64}, "sites": [["Al", "4a", 0, 0.0847, 0], ["Al", "4a", 0.0314, 0.2525, 0.5026], ["Se", "4a", 0.1352, 0.4152, 0.3644], ["Se", "4a", 0.1457, 0.2542, 0.8877], ["Se", "4a", 0.1586, 0.0792, 0.3837]], "relaxed_in": "r²SCAN+rVV10", "starting_structure": "a calculated one from the Alexandria database"}, "values": {"band_gap_eV": 2.97, "gap_type": "direct", "valence_top_at": "zone-boundary point k = (0, 1, 0)", "conduction_bottom_at": "zone-boundary point k = (0, 1, 0)", "least_direct_gap_eV": 2.97, "band_gap_with_spin_orbit_eV": 2.94}, "measured": ["Measured: band gap 3.1 eV.", "Measured: band gap 3.1 eV (α, monoclinic)."], "ground_state": {"method": "r²SCAN+rVV10", "program": "dft", "energy_above_hull_meV_per_atom": 5, "band_gap_eV": 2.49, "magnetic_order": "none"}, "notes_on_the_results": {"notes": ["The gap with spin–orbit coupling is HSE06's, less the 0.03 eV that the coupling takes from the gap in r²SCAN on this structure.", "The remaining notes are on the crystal's structure and ground state.", "The crystal lies 5 meV per atom above another structure of this formula, one built by analogy with a form of GaCrSe₃, in space group Pnma."]}, "run_times": {"this_property": ["HSE06 single point with band energies (10 atoms, 36 k-points, bands at 2 k-points): 19 s on 16 vCPUs (AMD EPYC).", "r²SCAN single point, 2 runs (10 atoms): 12 s (36 k-points) and 28 s (180 k-points) on 4 vCPUs (AMD EPYC).", "r²SCAN single point with band energies (10 atoms, 36 k-points, bands at 97 k-points): 10 s on 16 vCPUs (AMD EPYC).", "r²SCAN single point with band energies (10 atoms, 36 k-points, bands at 11 k-points): 12 s on 4 vCPUs (AMD EPYC).", "r²SCAN+SOC single point with band energies (10 atoms, 36 k-points, with a search for the band edges over many further k-points): 31 s on 16 vCPUs (AMD EPYC).", "Together these used 19 vCPU-minutes.", "Of these, the runs added for a study of the band edges with spin–orbit coupling (methods run: r²SCAN, r²SCAN+SOC) used 14 vCPU-minutes.", "A calculation may also rest on runs that weren't added for it."]}}